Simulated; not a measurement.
{"formula": "HgSnPo", "space_group": "P4/nmm", "property": "Mössbauer parameters", "of": {"nucleus": "119Sn"}, "method": {"name": "r²SCAN+rVV10", "program": "dft", "known_error": "In our tests its isomer shifts missed 27 measured ones by 0.12 mm/s on average, and its splittings were typically a quarter off, and too large for tin(II)."}, "notes": ["The parameters are for atoms at rest. Velocities are for the γ ray of 23.87 keV. The splitting has the sign of eQVzz, for the excited level's tabulated quadrupole moment Q of −132 mb (Stone, IAEA, INDC(NDS)-0833, 2021).", "The isomer shift is against CaSnO₃ or SnO₂, from the density at the nucleus by a straight line that is fitted to the measured shifts of 27 sites. How well it ranks similar crystals hasn't been tested.", "Spin–orbit coupling is left out, which can move the gradients at and beside Hg, Sn and Po. In our tests it moved some heavy elements' by next to nothing, and Bi's in Bi₂Se₃ by over half.", "The remaining notes are on the crystal's structure and ground state.", "Nearly all the compounds of Po from which the hull is built are copies of like elements' compounds, so a missing competing phase is likelier than usual."], "values": {"sites": {"Sn": {"isomer_shift_mm_per_s": 3.28, "quadrupole_splitting_mm_per_s": 0.6, "Vzz_1e21_V_per_m2": -7.3, "asymmetry": 0, "Vzz_axis": "along c (towards a neighbouring Po)"}}}, "structure": {"origin_choice": 2, "cell": {"a": 4.586, "c": 8.896}, "sites": [["Hg", "2a", 0.75, 0.25, 0], ["Sn", "2c", 0.25, 0.25, 0.3232], ["Po", "2c", 0.25, 0.25, 0.6632]], "relaxed_in": "r²SCAN+rVV10", "starting_structure": "a guess, made by putting other elements into another crystal's structure, with its cell estimated from like compounds, by learned potentials and a fit to DFT's volumes"}, "ground_state": {"method": "r²SCAN+rVV10", "program": "dft", "energy_above_hull_meV_per_atom": 40, "magnetic_order": "none"}, "notes_on_the_results": {"notes": ["By Löwdin's projections, Sn's valence shell holds 1.87 s and 2.18 p electrons, of which the p orbital along the axis of Vzz holds 0.80 electrons, and the two across it 0.69 each on average. These counts move charge from anions to cations, so they compare only between sites with like neighbours, and to about 0.03 electron. In our tests an imbalance of under 0.2 electron followed the gradient poorly. In a few test crystals an s electron was worth about +3.6 mm/s of shift, and a p electron −0.4.", "The remaining notes are on the crystal's structure and ground state.", "The crystal's relaxation began in space group C2/m with 6 atoms in the primitive cell, and ended within 0.03 Å of the higher symmetry of space group P4/nmm.", "Spin–orbit coupling takes the ground state's density of states at the Fermi level from 0.10 to 0.13 per eV per atom."]}, "run_times": {"this_property": ["r²SCAN+rVV10 single point with electric field gradients, 2 runs (6 atoms): 24 s (980 k-points) and 50 s (2,028 k-points) on 16 vCPUs (Intel Xeon).", "r²SCAN+rVV10 single point (6 atoms, 486 k-points): 22 s on 16 vCPUs (Intel Xeon).", "Together these used 26 vCPU-minutes."]}}